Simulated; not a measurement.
{"material": "amorphous Si₃₇B₃₅H₂₈ at 2.081 g/cm³", "family": "covalent amorphous films", "design": {"base": "Si", "second": "H", "second_percent": 28, "third": "B", "third_percent": 35, "fourth": null, "fourth_percent": 0, "packing": 96}, "nominal_atomic_percent": {"B": 35.0, "H": 28.0, "Si": 37.0}, "method": "One cell of this glass, which learned potentials quenched from the melt and DFT then relaxed. One cell's values scatter about the glass's. Springs hindered gas molecules from forming while it was hot, and where there is Si they also hinder any O from bonding to C or H. The density is an input. So fast a quench leaves far more dangling bonds than a real film has, and the composition may really crystallise or unmix. VASP then calculated the cells in r²SCAN+rVV10 at one k-point, without spin. A cell counts as relaxed if no force is over 0.15 eV/Å. A learned potential proposes how the ions follow a strain or a field, and directions in which it slides are pinned. That can leave one cell's modulus a fifth too high. The moduli are Voigt's averages, an upper bound. Neighbours are counted within 0.4 Å of the sum of their covalent radii but not across four-membered rings, and their means are over the atoms other than hydrogen. The mean bond length averages each kind of bond's median, and leaves out bonds to hydrogen. The formation energy is from the elements' crystals and molecules, whose runs had their own cutoff and k-meshes, with no correction. The electrons' responses are plain r²SCAN's. The spectrum is of independent electrons on a finer mesh, with the empty bands raised by HSE06's shift. The index is at 633 nm, from ε∞ in a finite field, with that spectrum's dispersion. A defect's absorption can pull a cell's index below √ε∞.", "check_against_measurements": {"summary": "Against measurements on deposited films, at their measured densities, this method's mean error, and its root-mean-square error in a change, were: Young's modulus 15% high and 31% (9 cases, and 4 with no value); index 31% high and 76% (10 cases, and 7 with no value); dielectric constant κ 4% low and 23% (13 cases, and 1 with no value). Over amorphous materials of all sorts, they were 1% high and 2% for 50 bond lengths, and 1% high and 13% for 53 coordination numbers. The index did no better than predicting no change. No formation energy or thermal conductivity was compared.", "properties": {"Young's modulus": {"bar": "missed, with an error in a change of 31%, against a bar of 22% and 143% for predicting no change", "least_change_taken_as_resolved": "37%"}, "dielectric constant κ": {"bar": "missed, with an error in a change of 23%, against a bar of 15% and 40% for predicting no change", "least_change_taken_as_resolved": "27%"}, "mean bond length": {"bar": "missed, with an error in a change of 2.7% among films, against a bar of 2% and 22% for predicting no change", "least_change_taken_as_resolved": "4%"}, "mean coordination number": {"bar": "missed, with an error in a change of 13% (15% among films), against a bar of 10% and 69% for predicting no change", "least_change_taken_as_resolved": "17%"}}, "failed": {"refractive index": "an error in a change of 76%, against a bar of 3.5% and 18% for predicting no change"}}, "atoms_in_the_cell": {"B": 43, "H": 35, "Si": 46}, "density_g_per_cm3": 2.081, "youngs_modulus_gpa": 93.884, "mean_coordination": 4.944, "mean_bond_length_angstrom": 2.024, "formation_energy_ev_per_atom": 0.137, "pressure_gpa": 3.159, "static_dielectric_constant": 13.19, "refractive_index": 3.644, "bulk_modulus_gpa": 68.708, "shear_modulus_gpa": 36.896, "electronic_dielectric_constant": 10.749, "hse06_gap_between_levels_at_gamma_ev": 1.009, "failures": [], "structure_from_the_learned_potential": {"cubic_cell_side_angstrom": 11.266, "positions_angstrom": {"B": [[1.418, 0.461, 3.705], [3.645, 8.136, 9.466], [0.595, 1.286, 4.98], [4.401, 9.882, 7.327], [10.331, 1.007, 2.151], [2.323, 9.29, 9.296], [2.918, 10.925, 9.772], [6.95, 5.437, 0.672], [2.01, 2.027, 4.092], [4.611, 3.054, 0.064], [6.313, 2.669, 0.291], [9.733, 1.882, 3.495], [0.993, 2.974, 5.109], [1.86, 1.434, 2.305], [0.044, 4.223, 4.433], [8.949, 10.83, 8.2], [7.272, 4.012, 10.957], [4.543, 4.658, 10.565], [5.308, 7.891, 3.087], [4.868, 8.501, 8.303], [5.81, 3.516, 10.106], [5.239, 5.82, 0.428], [1.541, 3.722, 3.58], [10.473, 2.802, 1.931], [10.509, 2.652, 4.95], [8.379, 1.046, 7.595], [7.026, 3.825, 1.407], [5.497, 10.089, 8.662], [10.007, 3.579, 3.526], [1.107, 3.048, 1.912], [5.761, 4.948, 1.886], [0.435, 1.586, 1.289], [0.57, 0.202, 2.275], [8.822, 6.253, 6.891], [3.204, 8.657, 7.841], [5.368, 3.256, 1.629], [3.524, 9.49, 10.542], [0.102, 4.19, 2.698], [4.694, 10.726, 10.142], [5.111, 9.011, 9.98], [4.275, 4.487, 1.04], [10.86, 0.419, 3.715], [6.197, 5.248, 10.323]], "H": [[3.223, 4.708, 1.527], [8.442, 3.894, 10.609], [7.679, 4.156, 4.35], [3.807, 2.204, 11.129], [9.774, 3.18, 1.046], [7.879, 3.481, 2.131], [3.435, 7.033, 9.809], [11.196, 5.251, 5.02], [3.566, 5.33, 4.556], [6.121, 7.685, 2.242], [5.761, 5.392, 2.985], [5.508, 7.615, 7.854], [3.687, 4.974, 9.799], [6.477, 4.526, 7.488], [8.833, 6.299, 3.698], [8.572, 1.627, 3.608], [5.225, 0.137, 10.952], [10.296, 10.731, 4.15], [9.43, 0.497, 1.57], [0.006, 5.207, 2.094], [0.512, 1.484, 0.109], [5.808, 2.958, 9.051], [2.269, 0.405, 10.419], [9.033, 4.23, 3.505], [6.613, 10.439, 8.37], [6.509, 5.941, 9.402], [4.836, 6.931, 0.461], [2.476, 4.437, 3.548], [2.913, 1.231, 1.797], [1.685, 3.622, 0.992], [3.568, 2.833, 8.879], [9.412, 5.985, 5.878], [1.503, 3.312, 6.162], [6.707, 1.561, 0.254], [1.211, 8.968, 9.573]], "Si": [[2.989, 10.388, 4.238], [0.861, 6.52, 8.162], [9.068, 2.551, 6.418], [4.962, 9.728, 5.464], [10.492, 11.013, 9.593], [8.137, 7.047, 0.762], [4.101, 5.934, 5.804], [4.521, 9.741, 2.574], [3.42, 7.376, 2.87], [7.863, 9.116, 8.476], [2.115, 2.976, 9.054], [4.292, 0.442, 8.372], [9.991, 7.446, 8.027], [0.785, 4.292, 7.71], [0.184, 7.874, 2.965], [4.87, 1.898, 6.703], [3.818, 1.406, 4.664], [8.262, 2.858, 9.101], [8.429, 0.682, 9.915], [2.819, 9.208, 1.064], [1.708, 7.093, 1.327], [2.417, 7.304, 6.657], [8.716, 9.077, 4.993], [5.509, 1.967, 3.119], [7.531, 7.719, 6.451], [7.001, 10.615, 4.622], [2.436, 10.506, 7.656], [10.511, 3.224, 8.999], [5.612, 7.541, 5.043], [6.732, 3.118, 4.788], [0.526, 1.343, 8.593], [0.809, 6.302, 10.56], [7.024, 1.109, 6.153], [5.391, 4.122, 6.437], [0.597, 9.663, 1.551], [10.128, 9.51, 0.027], [10.12, 9.71, 6.934], [6.96, 8.623, 10.69], [8.219, 4.472, 7.464], [9.92, 7.311, 10.471], [0.565, 0.128, 6.621], [9.122, 7.606, 3.052], [7.875, 10.467, 0.469], [6.451, 11.162, 2.407], [1.922, 8.224, 4.526], [0.77, 3.992, 10.602]]}}, "structure_relaxed_by_dft": {"cubic_cell_side_angstrom": 11.266, "positions_angstrom": {"B": [[1.462, 0.311, 3.628], [3.562, 8.167, 9.445], [0.73, 1.177, 4.941], [4.322, 9.91, 7.283], [10.326, 1.102, 2.248], [2.237, 9.322, 9.267], [2.833, 10.975, 9.737], [6.83, 5.45, 0.645], [2.25, 1.749, 4.057], [4.482, 3.059, 11.23], [6.177, 2.666, 0.182], [9.958, 1.971, 3.681], [1.425, 2.771, 5.145], [1.918, 1.35, 2.267], [0.534, 4.144, 4.581], [8.848, 10.847, 8.241], [7.107, 4.047, 10.895], [4.407, 4.702, 10.533], [5.224, 7.8, 3.084], [4.779, 8.516, 8.269], [5.659, 3.58, 10.019], [5.11, 5.824, 0.428], [1.905, 3.486, 3.576], [10.618, 2.899, 2.123], [10.916, 2.653, 5.091], [8.625, 0.895, 7.228], [6.916, 3.785, 1.333], [5.431, 10.106, 8.617], [10.337, 3.657, 3.797], [1.208, 2.997, 1.936], [5.654, 4.886, 1.853], [0.44, 1.623, 1.32], [0.521, 0.198, 2.219], [8.862, 6.259, 6.816], [3.117, 8.658, 7.81], [5.245, 3.195, 1.555], [3.431, 9.538, 10.509], [0.44, 4.183, 2.861], [4.62, 10.766, 10.12], [5.028, 9.04, 9.943], [4.162, 4.458, 0.997], [10.925, 0.38, 3.711], [6.05, 5.312, 10.292]], "H": [[3.117, 4.658, 1.492], [8.344, 3.971, 10.689], [7.715, 4.202, 4.249], [3.669, 2.228, 10.968], [9.895, 3.399, 1.314], [7.823, 3.432, 2.012], [3.353, 7.063, 9.805], [0.584, 5.157, 5.215], [3.487, 5.616, 4.36], [6.059, 7.378, 2.342], [5.662, 5.272, 2.979], [5.414, 7.615, 7.836], [3.54, 5.034, 9.784], [6.294, 4.668, 7.38], [8.729, 6.273, 3.636], [8.801, 1.792, 3.938], [5.142, 0.179, 10.94], [10.323, 10.716, 4.153], [9.345, 0.684, 1.715], [0.427, 5.241, 2.323], [0.473, 1.54, 0.133], [5.676, 3.086, 8.932], [2.163, 0.485, 10.333], [9.392, 4.352, 3.915], [6.549, 10.455, 8.296], [6.364, 6.03, 9.387], [4.706, 6.937, 0.51], [2.94, 4.054, 3.486], [2.92, 1.098, 1.669], [1.721, 3.569, 0.943], [3.304, 3.117, 8.421], [9.531, 6.043, 5.824], [2.031, 2.998, 6.15], [6.59, 1.564, 0.087], [1.116, 9.018, 9.538]], "Si": [[2.812, 10.092, 4.035], [0.758, 6.603, 8.294], [9.846, 2.447, 6.774], [4.81, 9.984, 5.391], [10.471, 11.04, 9.543], [8.026, 7.076, 0.76], [4.03, 5.989, 5.801], [4.525, 9.575, 2.48], [3.416, 6.941, 3.149], [7.803, 9.056, 8.477], [1.877, 3.134, 8.83], [4.245, 0.468, 8.348], [9.904, 7.501, 8.043], [0.18, 4.41, 7.901], [0.11, 7.869, 2.859], [4.984, 1.904, 6.713], [4.042, 1.155, 4.702], [8.128, 3.047, 9.296], [8.408, 0.729, 9.908], [2.766, 9.15, 1.011], [1.816, 7.033, 1.423], [2.28, 7.252, 6.682], [8.611, 9.047, 4.996], [5.529, 1.945, 3.063], [7.45, 7.658, 6.442], [6.97, 10.664, 4.585], [2.384, 10.52, 7.65], [10.395, 3.172, 9.647], [5.488, 7.694, 5.072], [6.733, 3.187, 4.674], [0.336, 1.482, 8.446], [0.766, 6.421, 10.638], [7.131, 1.276, 5.987], [5.357, 4.148, 6.341], [0.553, 9.689, 1.492], [10.065, 9.574, 0.01], [10.015, 9.763, 6.945], [6.859, 8.667, 10.695], [8.875, 4.4, 7.55], [9.839, 7.351, 10.504], [0.547, 0.067, 6.575], [9.051, 7.594, 3.024], [7.816, 10.505, 0.445], [6.378, 11.115, 2.353], [1.781, 8.045, 4.516], [0.897, 4.072, 10.689]]}}, "run_times": ["melt and quenches on learned NEPs in LAMMPS, and an anneal on PET-MAD-S 1.6, 6 runs (123 to 124 atoms): 3,327 to 12,253 s each on 4 vCPUs (AMD EPYC, Intel Xeon).", "r²SCAN+rVV10 relaxation in VASP, 6 runs (123 to 124 atoms): 382 to 708 s each on 16 vCPUs (AMD EPYC, Intel Xeon).", "r²SCAN response to a field in VASP, 4 runs (123 to 124 atoms): 890 to 1,512 s each on 16 vCPUs (AMD EPYC, Intel Xeon).", "r²SCAN+rVV10 force constants in VASP, 3 runs (123 to 124 atoms): 421 to 599 s each on 16 vCPUs (AMD EPYC, Intel Xeon).", "r²SCAN+rVV10 elastic constants in VASP, 6 runs (123 to 124 atoms): 667 to 4,005 s each on 16 vCPUs (AMD EPYC).", "HSE06 levels in VASP, 4 runs (123 to 124 atoms): 74 to 81 s each on 16 vCPUs (AMD EPYC).", "r²SCAN optical spectrum in VASP, 4 runs (123 to 124 atoms): 246 to 402 s each on 16 vCPUs (AMD EPYC).", "r²SCAN+rVV10 force constants in VASP, with no result: 348 s on 16 vCPUs (AMD EPYC)."]}